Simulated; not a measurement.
{"formula": "SnGeTe2", "space_group": "Pm", "property": "surface energy and band edges", "of": {"face": "(0 1 0)", "termination": "half a plane of SnTe, with GeTe at 2.16 Å beneath it as cut"}, "method": {"name": "r²SCAN+rVV10 on a slab, with HSE06 for the band edges that are marked so", "program": "dft", "known_error": "In our tests on ten faces, ionisation energies were on average 0.4 eV off in HSE06 and 0.8 in r²SCAN, and up to 1.1 and 1.7 too low (MgO), and seven faces' affinities 0.3 and 0.4 eV off on average, and up to 0.9 and 1.2; the surface energy is untested."}, "notes": ["The cut leaves half of one plane on each side, and a face that ends in a whole plane can have very different values.", "The cut breaks 7.2 Sn–Te (3.03 to 3.20 Å) and 3.6 Ge–Te (2.85 Å) bonds per nm², besides 3.6 Ge–Te (3.41 Å) contacts, for the two new faces together.", "The slab is bare and stoichiometric. A learned potential (PET-OMat) chose its cut and starting positions, from which r²SCAN+rVV10 relaxed it, with its middle held. A reconstruction may have been missed.", "The remaining notes are on the crystal's structure and ground state.", "With spin–orbit coupling a gap in r²SCAN+rVV10 is usually too narrow, so it needn't be nearer the real one than the gap without."], "caution": "Some of these results are doubtful; see the notes after them.", "values": {"surface_energy_J_per_m2": 0.4, "ionisation_energy_eV": 4.15, "electron_affinity_eV": 4.01, "ionisation_energy_hse06_eV": 4.17, "electron_affinity_hse06_eV": 3.92, "gap_at_face_eV": 0.14, "tensile_surface_stress_averaged_over_directions_N_per_m": 0.1, "outer_atoms_move_out_from_slab_middle_A": {"Sn": -0.13, "Te": -0.23}}, "structure": {"cell": {"a": 4.478, "b": 4.32, "c": 6.234, "beta": 92.43}, "sites": [["Sn", "1a", 0, 0, 0], ["Ge", "1b", 0.4589, 0.5, 0.5198], ["Te", "1a", 0.0429, 0, 0.4858], ["Te", "1b", 0.5253, 0.5, 0.9706]], "relaxed_in": "r²SCAN+rVV10", "starting_structure": "an ordered model of a disordered alloy, made by putting other elements into a structure from the Materials Project or the Crystallography Open Database and relaxing it with the learned potential PET-OMat", "slab": {"atoms": 48, "thickness_A": 25.9, "surface_cell": {"a": 6.23, "b": 8.96, "gamma": 87.6}}}, "ground_state": {"method": "r²SCAN+rVV10", "program": "dft", "energy_above_hull_meV_per_atom": 34, "magnetic_order": "none"}, "notes_on_the_results": {"notes": ["The values leave out spin–orbit coupling, which takes the crystal's gap from 0.14 to 0.00 eV, and can move both band edges. If it inverts the bands, the real face may have states that cross the gap.", "Another cut of this face gives 0.4 J/m².", "The remaining notes are on the crystal's structure and ground state.", "In r²SCAN+rVV10, a gap as narrow as this crystal's is often half the real one, or less."]}, "run_times": {"this_property": ["The learned potential PET-OMat, first guess at the structure, which DFT may not use (4 atoms): 8 s on 4 vCPUs (Intel Xeon).", "The learned potential PET-OMat, screening and relaxations of candidate slabs, 6 runs (at most 128 atoms): from 26 s (1 face) to 1.8 min (13 faces) on 16 vCPUs, summing to 4.3 min.", "r²SCAN+rVV10 single point, 18 runs: from 13 s (32 atoms, 6 k-points, cell with vacuum) to 78 s (48 atoms, 20 k-points, cell with vacuum) on 16 vCPUs (AMD EPYC), summing to 10 min.", "r²SCAN+rVV10 single point, 6 runs: from 11 s (4 atoms, 280 k-points) to 30 s (8 atoms, 160 k-points) on 4 vCPUs, summing to 1.8 min.", "r²SCAN+rVV10 relaxation in a fixed cell, 4 runs (12 k-points, cell with vacuum): from 52 s (32 atoms, 7 steps) to 91 s (32 atoms, 5 steps) on 16 vCPUs, summing to 4.9 min.", "r²SCAN+rVV10 single point with band energies, 2 runs (48 atoms, 20 k-points, bands at 20 k-points, cell with vacuum): 1.9 to 2.3 min each on 16 vCPUs (AMD EPYC).", "r²SCAN+rVV10 single point with band energies, 2 runs (4 atoms, bands at 1 k-point): 9 s (144 k-points) and 9 s (168 k-points) on 4 vCPUs (AMD EPYC).", "HSE06 single point with band energies, 3 runs (4 atoms, 144 k-points, bands at 5 k-points): 19 to 25 s each on 16 vCPUs (AMD EPYC), summing to 64 s.", "HSE06 single point, 2 runs (32 atoms, 6 k-points, cell with vacuum): 13 to 15 min each on 16 vCPUs (AMD EPYC).", "Together these used 14 vCPU-hours.", "These runs were for 9 cuts of its faces together."]}}